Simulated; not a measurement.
{"material": "LaIn₀.₂₅Lu₀.₇₅O₃/LaScO₃ on LaScO₃(001)", "family": "junctions of perovskite oxides", "design": {"substrate": "LaScO3", "face": "001", "first": "LaIn0.25Lu0.75O3", "second": "LaScO3"}, "junction": "LaIn₀.₂₅Lu₀.₇₅O₃/LaScO₃ on LaScO₃(001)", "structure": "perovskite", "substrate": "LaScO₃", "face": "(001)", "method": {"program": "dft", "version": "0.2.0 for most permittivities and relaxations of superlattices", "settings": "PAW at 520 eV. Each layer is relaxed in r²SCAN as a strained bulk crystal. Its band edges are those of a dielectric-dependent hybrid, which is PBE0 with its share of exact exchange set once to the inverse of the layer's electronic permittivity in r²SCAN. r²SCAN adds the shifts from a finer k-mesh and from spin–orbit coupling. The potentials at the atoms of an r²SCAN superlattice line up the two layers, whose middles are held while the interfaces relax, and the barriers are the mean of its two interfaces'."}, "check_against_measurements": {"summary": "The barrier for holes was compared with five measured junctions (Schafranek et al., 2011; Treske et al., 2015; Baniecki et al., 2017; Kim et al., 2019; Hoffmann et al., 2026), which are too few for a verdict. Two of the five are photoemission values that their authors think 0.3 and 0.4 eV too small, and two more junctions were left out since laboratories disagree. Its mean error was 0.58 eV in a value, more than the measured values' mean size of 0.34 eV, and 0.43 eV in a change between two junctions, which beats predicting no change (0.73 eV) only through one of the five. Two barriers calculated as 1.1 eV were measured as 0.16 and 0.30 eV, and one calculated as −0.54 eV as 0.15 eV. HSE06, which hadn't been chosen beforehand, did better on the same five, with 0.37 eV in a value and 0.16 eV in a change. The barrier for electrons did worse than predicting no change, with a mean error of 1.2 eV on six junctions, whose values were derived from valence offsets and gaps, or from tunnelling fits that their authors call underestimates (Kim et al., 2017 and 2019; Cho et al., 2021). Alloys and the gaps are unchecked.", "properties": {"barrier for holes": {"bar": "missed, with too few cases, an error in a change of 0.43 eV, against a bar of 0.35 and 0.73 for predicting no change, and an error in a value of 0.58 eV, against a bar of 0.17", "least_change_taken_as_resolved": "0.75 eV"}}, "failed": {"barrier for electrons": "an error in a change of 0.83 eV, against a bar of 0.13 and 0.27 for predicting no change"}}, "warnings": "An alloy is one small ordered cell, the interfaces are undoped, and the atoms don't vibrate. Whether a layer could be grown, or would relax its strain, separate or take another structure, is untested. Each bulk layer keeps a centre of inversion, so a ferroelectric is calculated unpolarised. The superlattice's free planes can polarise. In five junctions with a titanate, barring their moves in the plane changed the r²SCAN line-up by up to 0.05 eV. Relaxed in the DFT code's r²SCAN, eleven alloys' lattice constants lay from 0.1% below to 0.8% above the interpolated ones, so an alloy's strains can be out by that much. Two B cations in equal amounts are in rock-salt order, whose gap may be far from a random alloy's. The layers share an AO plane at one interface and a BO₂ plane at the other, and the barriers are the mean of the two. Those planes leave no charge even where the cations' valences differ, so any electron gas is left out.", "definitions": "The barrier for electrons is the second layer's conduction edge less the first's, and that for holes is the first's valence edge less the second's. Of the four methods, the last is the result, and the only one that the check against measurements speaks of. The substrate only sets the lattice in the plane. Strain is positive under tension, against a lattice that in an alloy is interpolated linearly between calculated ones.", "barriers_from_the_first_layer_into_the_second_eV": {"r²SCAN": {"electrons": -0.57, "holes": 0.616}, "HSE06": {"electrons": -0.234, "holes": 0.236}, "dielectric-dependent hybrid": {"electrons": -0.286, "holes": 0.191}, "that hybrid with spin–orbit coupling": {"electrons": -0.284, "holes": 0.393}}, "calculated_alignment": "staggered (type II)", "layers": [{"material": "LaIn₀.₂₅Lu₀.₇₅O₃", "is_an_ordered_model_of_an_alloy": true, "strains_along_the_cell_vectors_in_the_plane_percent": [-2.76, -2.76], "principal_strains_in_the_plane_percent": [-2.76, -2.76], "strain_along_the_growth_percent": 2.94, "mean_bonds_A": {"In–O": 2.166, "Lu–O": 2.186}, "warning": "The spin–orbit shift of a valence edge with Lu 4f in it is r²SCAN's, and is too large. In LaLuO₃ the DFT code gives 0.21 eV in r²SCAN, and 0.04 eV in the hybrid itself.", "mean_B_O_B_angles_degrees": {"in the plane": 141.9, "across the plane": 144.4}, "electronic_permittivity_r2scan": 4.4, "share_of_exact_exchange": 0.227, "orbitals_of_the_edges_r2scan": {"valence": {"O 2p": 0.641, "Lu 5p": 0.009, "Lu 4f": 0.321, "La 5d": 0.017, "La 4f": 0.007}, "conduction": {"O 2s": 0.177, "O 2p": 0.077, "In 5s": 0.143, "Lu 5s": 0.008, "Lu 6s": 0.061, "Lu 5d": 0.054, "La 5s": 0.019, "La 6s": 0.235, "La 5d": 0.028, "La 4f": 0.197}}, "gap_eV": {"r²SCAN": 4.392, "HSE06": 5.773, "dielectric-dependent hybrid": 6.267, "that hybrid with spin–orbit coupling": 6.059}, "structure_before_relaxing_A": {"symbols": ["O", "O", "O", "O", "O", "O", "O", "O", "O", "O", "O", "O", "In", "Lu", "Lu", "Lu", "La", "La", "La", "La"], "cell": [[5.733, 0.0, 0.0], [0.0, 5.733, 0.0], [0.0, 0.0, 8.479441]], "positions": [[1.289925, 1.576575, -0.211991], [4.156425, 1.289925, 0.211991], [1.576575, 4.443075, -0.211991], [4.443075, 4.156425, 0.211991], [0.286643, 0.0, 2.11986], [2.579857, 2.8665, 2.11986], [1.289925, 1.576575, 4.451712], [4.156425, 1.289925, 4.027729], [1.576575, 4.443075, 4.451712], [4.443075, 4.156425, 4.027729], [-0.286643, 0.0, 6.359581], [3.153143, 2.8665, 6.359581], [0.0, 0.0, 0.0], [2.8665, 2.8665, 0.0], [0.0, 0.0, 4.23972], [2.8665, 2.8665, 4.23972], [2.8665, 0.0, 2.11986], [0.0, 2.8665, 2.11986], [2.8665, 0.0, 6.359581], [0.0, 2.8665, 6.359581]]}, "structure_after_relaxing_A": {"symbols": ["O", "O", "O", "O", "O", "O", "O", "O", "O", "O", "O", "O", "In", "Lu", "Lu", "Lu", "La", "La", "La", "La"], "cell": [[5.733, 0.0, 0.0], [0.0, 5.733, 0.0], [0.033758, -0.02111, 8.583532]], "positions": [[1.152499, 1.698166, 8.067778], [4.029226, 1.135674, 0.54386], [1.737532, 4.576216, 8.039672], [4.61426, 4.013724, 0.515754], [0.667177, 0.229677, 2.15034], [2.238123, 3.090748, 2.141126], [1.142376, 1.73102, 4.878541], [4.003825, 1.112199, 3.719443], [1.762934, 4.59969, 4.864089], [4.624383, 3.98087, 3.704991], [5.099581, -0.250787, 6.433192], [3.528635, 2.621141, 6.442406], [-0.0, -0.0, -0.0], [2.8665, 2.8665, -0.0], [0.016879, -0.010555, 4.291766], [2.883379, 2.855945, 4.291766], [2.971766, -0.255606, 2.133076], [-0.073523, 2.598841, 2.110859], [2.794992, 0.234496, 6.450456], [0.107281, 3.113049, 6.472673]]}}, {"material": "LaScO₃", "is_an_ordered_model_of_an_alloy": false, "strains_along_the_cell_vectors_in_the_plane_percent": [0.0, 0.0], "principal_strains_in_the_plane_percent": [0.0, 0.0], "strain_along_the_growth_percent": -0.12, "mean_bonds_A": {"Sc–O": 2.104}, "mean_B_O_B_angles_degrees": {"in the plane": 149.3, "across the plane": 147.5}, "electronic_permittivity_r2scan": 4.64, "share_of_exact_exchange": 0.216, "orbitals_of_the_edges_r2scan": {"valence": {"O 2p": 0.96, "La 5p": 0.011, "La 5d": 0.019, "La 4f": 0.006}, "conduction": {"O 2p": 0.022, "Sc 3d": 0.63, "La 5d": 0.099, "La 4f": 0.249}}, "gap_eV": {"r²SCAN": 4.437, "HSE06": 5.776, "dielectric-dependent hybrid": 6.172, "that hybrid with spin–orbit coupling": 6.168}, "structure_before_relaxing_A": {"symbols": ["O", "O", "O", "O", "O", "O", "O", "O", "O", "O", "O", "O", "Sc", "Sc", "Sc", "Sc", "La", "La", "La", "La"], "cell": [[5.733, 0.0, 0.0], [0.0, 5.733, 0.0], [0.0, 0.0, 8.107]], "positions": [[1.289925, 1.576575, -0.202692], [4.156425, 1.289925, 0.202692], [1.576575, 4.443075, -0.202692], [4.443075, 4.156425, 0.202692], [0.286626, 0.0, 2.02675], [2.579874, 2.8665, 2.02675], [1.289925, 1.576575, 4.256192], [4.156425, 1.289925, 3.850808], [1.576575, 4.443075, 4.256192], [4.443075, 4.156425, 3.850808], [-0.286626, 0.0, 6.08025], [3.153126, 2.8665, 6.08025], [0.0, 0.0, 0.0], [2.8665, 2.8665, 0.0], [0.0, 0.0, 4.0535], [2.8665, 2.8665, 4.0535], [2.8665, 0.0, 2.02675], [0.0, 2.8665, 2.02675], [2.8665, 0.0, 6.08025], [0.0, 2.8665, 6.08025]]}, "structure_after_relaxing_A": {"symbols": ["O", "O", "O", "O", "O", "O", "O", "O", "O", "O", "O", "O", "Sc", "Sc", "Sc", "Sc", "La", "La", "La", "La"], "cell": [[5.733, 0.0, 0.0], [0.0, 5.733, 0.0], [0.0, 0.0, 8.097501]], "positions": [[1.182107, 1.69116, 7.6738], [4.048607, 1.17534, 0.423701], [1.684393, 4.55766, 7.6738], [4.550893, 4.04184, 0.423701], [0.56364, 0.175148, 2.024375], [2.30286, 3.041648, 2.024375], [1.182107, 1.69116, 4.472452], [4.048607, 1.17534, 3.625049], [1.684393, 4.55766, 4.472452], [4.550893, 4.04184, 3.625049], [5.16936, -0.175148, 6.073126], [3.43014, 2.691352, 6.073126], [0.0, 0.0, -0.0], [2.8665, 2.8665, -0.0], [0.0, 0.0, 4.048751], [2.8665, 2.8665, 4.048751], [2.921745, -0.229547, 2.024375], [-0.055245, 2.636953, 2.024375], [2.811255, 0.229547, 6.073126], [0.055245, 3.096047, 6.073126]]}}], "superlattice": {"thicknesses_A": {"LaIn₀.₂₅Lu₀.₇₅O₃": 23.6, "LaScO₃": 26.3}, "atoms_held": [1, 3, 6, 8, 11, 14, 17, 20, 23, 26, 29, 31, 34, 36, 39, 42, 45, 48, 51, 53, 56, 59, 63, 66, 70, 73, 76, 79, 82, 85, 89, 92, 95, 98, 102, 105, 108, 111, 115, 118], "structure_before_relaxing_A": {"symbols": ["O", "O", "O", "O", "O", "O", "O", "O", "O", "O", "O", "O", "O", "O", "O", "O", "O", "O", "O", "O", "O", "O", "O", "O", "O", "O", "O", "O", "O", "O", "O", "O", "O", "In", "In", "In", "Lu", "Lu", "Lu", "Lu", "Lu", "Lu", "Lu", "Lu", "La", "La", "La", "La", "La", "La", "La", "La", "La", "La", "La", "O", "O", "O", "O", "O", "O", "O", "O", "O", "O", "O", "O", "O", "O", "O", "O", "O", "O", "O", "O", "O", "O", "O", "O", "O", "O", "O", "O", "O", "O", "O", "O", "O", "O", "O", "O", "O", "O", "O", "Sc", "Sc", "Sc", "Sc", "Sc", "Sc", "Sc", "Sc", "Sc", "Sc", "Sc", "Sc", "Sc", "La", "La", "La", "La", "La", "La", "La", "La", "La", "La", "La", "La", "La"], "cell": [[5.733, 0.0, 0.0], [0.0, 5.733, 0.0], [0.092835, -0.058052, 49.921591]], "positions": [[1.211575, 1.661224, 49.405837], [1.152499, 1.698166, 8.067778], [1.186257, 1.677056, 16.65131], [4.062984, 1.114564, 9.127392], [4.096742, 1.093454, 17.710924], [1.796608, 4.539274, 49.377731], [1.737532, 4.576216, 8.039672], [1.77129, 4.555106, 16.623204], [4.648018, 3.992614, 9.099286], [4.681776, 3.971504, 17.682818], [0.667177, 0.229677, 2.15034], [0.700935, 0.208567, 10.733872], [0.734693, 0.187457, 19.317404], [2.238123, 3.090748, 2.141126], [2.271881, 3.069638, 10.724658], [2.305639, 3.048528, 19.30819], [1.142376, 1.73102, 4.878541], [1.176134, 1.70991, 13.462073], [1.209892, 1.6888, 22.045605], [4.003825, 1.112199, 3.719443], [4.037583, 1.091089, 12.302975], [4.071341, 1.069979, 20.886507], [1.762934, 4.59969, 4.864089], [1.796692, 4.57858, 13.447621], [1.83045, 4.55747, 22.031153], [4.624383, 3.98087, 3.704991], [4.658141, 3.95976, 12.288523], [4.691899, 3.93865, 20.872055], [5.099581, 5.482213, 6.433192], [5.133339, 5.461103, 15.016724], [3.528635, 2.621141, 6.442406], [3.562393, 2.600031, 15.025938], [3.596151, 2.578921, 23.60947], [-0.0, 0.0, 0.0], [0.033758, 5.71189, 8.583532], [0.067516, 5.69078, 17.167064], [2.900258, 2.84539, 8.583532], [2.934016, 2.82428, 17.167064], [0.016879, 5.722445, 4.291766], [0.050637, 5.701335, 12.875298], [0.084395, 5.680225, 21.45883], [2.883379, 2.855945, 4.291766], [2.917137, 2.834835, 12.875298], [2.950895, 2.813725, 21.45883], [2.971766, 5.477394, 2.133076], [3.005524, 5.456284, 10.716608], [3.039282, 5.435174, 19.30014], [5.659477, 2.598841, 2.110859], [5.693235, 2.577731, 10.694391], [5.726993, 2.556621, 19.277923], [2.794992, 0.234496, 6.450456], [2.82875, 0.213386, 15.033988], [0.107281, 3.113049, 6.472673], [0.141039, 3.091939, 15.056205], [0.174797, 3.070829, 23.639737], [1.274941, 1.633108, 25.205387], [1.274941, 1.633108, 33.302888], [1.274941, 1.633107, 41.400389], [4.141442, 1.117288, 26.052789], [4.141442, 1.117288, 34.15029], [4.141442, 1.117288, 42.247791], [4.048607, 1.17534, 0.423701], [1.777227, 4.499608, 25.205387], [1.777227, 4.499608, 33.302888], [1.777227, 4.499608, 41.400389], [4.643728, 3.983788, 26.052789], [4.643728, 3.983787, 34.15029], [4.643728, 3.983787, 42.247791], [4.550893, 4.04184, 0.423701], [0.656474, 0.117095, 27.653463], [0.656474, 0.117095, 35.750964], [0.656474, 0.117095, 43.848465], [2.395694, 2.983596, 27.653463], [2.395694, 2.983595, 35.750964], [2.395694, 2.983595, 43.848465], [1.274941, 1.633108, 30.10154], [1.274941, 1.633108, 38.199041], [1.274941, 1.633108, 46.296542], [4.141442, 1.117288, 29.254137], [4.141442, 1.117288, 37.351638], [4.141442, 1.117288, 45.449139], [1.777227, 4.499608, 30.10154], [1.777227, 4.499608, 38.199041], [1.777227, 4.499608, 46.296542], [4.643728, 3.983788, 29.254137], [4.643728, 3.983787, 37.351638], [4.643728, 3.983787, 45.449139], [5.262195, 5.4998, 23.604713], [5.262195, 5.4998, 31.702214], [5.262195, 5.4998, 39.799715], [5.262195, 5.4998, 47.897216], [3.522975, 2.6333, 31.702214], [3.522975, 2.6333, 39.799715], [3.522975, 2.6333, 47.897216], [0.092834, 5.674948, 25.629088], [0.092834, 5.674947, 33.726589], [0.092834, 5.674948, 41.82409], [2.959334, 2.808447, 25.629088], [2.959334, 2.808447, 33.726589], [2.959334, 2.808447, 41.82409], [2.8665, 2.8665, -0.0], [0.092834, 5.674948, 29.677839], [0.092834, 5.674948, 37.77534], [0.092834, 5.674948, 45.872841], [2.959334, 2.808447, 29.677839], [2.959334, 2.808447, 37.77534], [2.959334, 2.808447, 45.872841], [3.01458, 5.4454, 27.653463], [3.01458, 5.4454, 35.750964], [3.01458, 5.4454, 43.848465], [5.77059, 2.5789, 27.653463], [5.77059, 2.5789, 35.750964], [5.770589, 2.5789, 43.848465], [2.904089, 0.171494, 23.604713], [2.904089, 0.171494, 31.702214], [2.904089, 0.171494, 39.799715], [2.904089, 0.171494, 47.897216], [0.148079, 3.037995, 31.702214], [0.148079, 3.037994, 39.799715], [0.148079, 3.037994, 47.897216]]}, "structure_after_relaxing_A": {"symbols": ["O", "O", "O", "O", "O", "O", "O", "O", "O", "O", "O", "O", "O", "O", "O", "O", "O", "O", "O", "O", "O", "O", "O", "O", "O", "O", "O", "O", "O", "O", "O", "O", "O", "In", "In", "In", "Lu", "Lu", "Lu", "Lu", "Lu", "Lu", "Lu", "Lu", "La", "La", "La", "La", "La", "La", "La", "La", "La", "La", "La", "O", "O", "O", "O", "O", "O", "O", "O", "O", "O", "O", "O", "O", "O", "O", "O", "O", "O", "O", "O", "O", "O", "O", "O", "O", "O", "O", "O", "O", "O", "O", "O", "O", "O", "O", "O", "O", "O", "O", "Sc", "Sc", "Sc", "Sc", "Sc", "Sc", "Sc", "Sc", "Sc", "Sc", "Sc", "Sc", "Sc", "La", "La", "La", "La", "La", "La", "La", "La", "La", "La", "La", "La", "La"], "cell": [[5.733, 0.0, 0.0], [0.0, 5.733, 0.0], [0.092835, -0.058052, 49.921591]], "positions": [[1.284684, 1.674818, 49.513904], [1.152499, 1.698166, 8.067778], [1.187396, 1.677494, 16.649728], [4.062984, 1.114564, 9.127392], [4.098441, 1.095179, 17.712008], [1.83026, 4.495751, 49.498773], [1.737532, 4.576216, 8.039672], [1.770769, 4.554417, 16.619661], [4.648018, 3.992614, 9.099286], [4.681561, 3.973326, 17.684447], [0.642718, 0.218589, 2.162103], [0.700935, 0.208567, 10.733872], [0.739089, 0.187366, 19.310693], [2.254332, 3.078568, 2.115027], [2.271881, 3.069638, 10.724658], [2.306221, 3.051556, 19.303656], [1.137338, 1.730555, 4.872138], [1.176134, 1.70991, 13.462073], [1.204024, 1.697465, 22.030286], [3.991984, 1.107873, 3.702519], [4.037583, 1.091089, 12.302975], [4.075274, 1.069275, 20.892327], [1.74991, 4.593732, 4.859103], [1.796692, 4.57858, 13.447621], [1.843963, 4.568264, 22.028001], [4.618468, 3.981426, 3.686696], [4.658141, 3.95976, 12.288523], [4.699122, 3.934835, 20.877648], [5.092195, 5.481567, 6.432963], [5.133339, 5.461103, 15.016724], [3.526057, 2.619774, 6.434741], [3.562393, 2.600031, 15.025938], [3.565026, 2.607435, 23.597018], [0.0229, 0.00122, 0.064354], [0.033758, 5.71189, 8.583532], [0.068467, 5.691208, 17.164701], [2.900258, 2.84539, 8.583532], [2.934488, 2.825704, 17.165349], [0.000459, 5.724956, 4.295742], [0.050637, 5.701335, 12.875298], [0.097051, 5.677019, 21.448577], [2.880957, 2.855064, 4.277777], [2.917137, 2.834835, 12.875298], [2.945401, 2.815701, 21.450409], [2.963337, 5.478774, 2.096929], [3.005524, 5.456284, 10.716608], [3.044767, 5.437203, 19.302304], [5.660098, 2.615306, 2.090217], [5.693235, 2.577731, 10.694391], [5.727592, 2.555763, 19.277576], [2.785566, 0.233863, 6.442249], [2.82875, 0.213386, 15.033988], [0.106586, 3.111641, 6.470009], [0.141039, 3.091939, 15.056205], [0.164921, 3.048654, 23.633646], [1.281198, 1.62317, 25.216246], [1.274941, 1.633108, 33.302888], [1.276519, 1.634728, 41.402195], [4.144602, 1.121309, 26.069996], [4.141442, 1.117288, 34.15029], [4.144106, 1.119869, 42.251809], [4.017835, 1.190027, 0.509783], [1.765642, 4.489662, 25.216495], [1.777227, 4.499608, 33.302888], [1.778263, 4.500523, 41.403562], [4.635883, 3.987312, 26.070849], [4.643728, 3.983787, 34.15029], [4.644984, 3.986754, 42.252402], [4.549048, 4.012383, 0.498268], [0.649518, 0.113341, 27.654984], [0.656474, 0.117095, 35.750964], [0.659755, 0.122023, 43.853459], [2.398647, 2.979834, 27.655444], [2.395694, 2.983595, 35.750964], [2.400631, 2.986199, 43.857746], [1.270807, 1.633841, 30.098858], [1.274941, 1.633108, 38.199041], [1.278559, 1.641088, 46.310002], [4.136505, 1.111235, 29.26297], [4.141442, 1.117288, 37.351638], [4.146046, 1.124028, 45.456379], [1.779059, 4.500595, 30.098714], [1.777227, 4.499608, 38.199041], [1.786319, 4.508544, 46.300635], [4.645866, 3.977805, 29.263287], [4.643728, 3.983787, 37.351638], [4.648918, 3.98815, 45.456675], [5.213527, 5.470372, 23.59682], [5.262709, 5.4983, 31.704138], [5.262195, 5.4998, 39.799715], [5.252568, 5.493455, 47.891271], [3.521211, 2.631746, 31.703932], [3.522975, 2.6333, 39.799715], [3.533251, 2.629242, 47.928235], [0.075035, 5.673821, 25.629097], [0.092834, 5.674947, 33.726589], [0.094394, 5.677358, 41.826664], [2.97153, 2.808692, 25.629451], [2.959334, 2.808447, 33.726589], [2.960913, 2.80981, 41.828758], [2.857803, 2.868884, 0.057308], [0.090139, 5.672136, 29.67977], [0.092834, 5.674948, 37.77534], [0.098529, 5.682105, 45.877288], [2.959232, 2.805874, 29.679786], [2.959334, 2.808447, 37.77534], [2.966792, 2.815319, 45.889218], [3.006038, 5.443486, 27.662525], [3.01458, 5.4454, 35.750964], [3.018577, 5.447883, 43.855161], [5.774752, 2.576342, 27.662325], [5.77059, 2.5789, 35.750964], [5.774219, 2.583974, 43.8542], [2.879912, 0.185902, 23.632756], [2.90474, 0.170679, 31.702931], [2.904089, 0.171494, 39.799715], [2.908125, 0.183969, 47.902347], [0.146103, 3.037078, 31.703244], [0.148079, 3.037994, 39.799715], [0.152245, 3.050769, 47.909374]]}}, "run_times": ["r²SCAN relaxation of a strained layer in the DFT code, 4 runs (20 atoms): 45 to 137 s each on 16 vCPUs (AMD EPYC, Intel Xeon).", "r²SCAN bands and permittivity of a strained layer in the DFT code, 2 runs (20 atoms): 61 to 291 s each on 16 vCPUs (AMD EPYC).", "r²SCAN, HSE06, dielectric-dependent hybrid and spin–orbit levels of a strained layer in the DFT code, 2 runs (20 atoms): 133 to 406 s each on 16 vCPUs (AMD EPYC, Intel Xeon).", "r²SCAN relaxation of the superlattice (120 atoms): 458 s on 16 vCPUs (Intel Xeon)."]}